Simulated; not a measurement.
{"material": "amorphous SiO₂/largely crystalline HfO₂ with an oxide layer of 75% Al and 25% W", "family": "dipole layers between amorphous silica and largely crystalline hafnia", "design": {"dopant": "W", "codopant": "Al", "share": 75}, "added_cations_1e14_per_cm2": {"Al": 5.44, "W": 1.81}, "method": "Learned potentials made this structure. NEP89 quenched the two films, and PET-MAD relaxed them, and then, with every mass set to 25 u, melted the middle of the stack at 5000 K, held it at 3200 K for 4.5 ps, cooled it to 1400 K in 9 ps and then to 100 K, and relaxed it. r²SCAN at 500 eV (PAW, Γ point, dipole correction) then relaxed it for up to 12 steps, towards 0.12 eV/Å. Atoms tagged 0 stayed where the potentials put them, and those tagged 2 moved as one body. The undoped stacks' and crystalline oxides' values were calculated beforehand in the DFT code, with the same PAW files. A threshold shift is the vacuum step of a blank, which is the same stack with a layer of HfO₂, less this stack's.", "check_against_measurements": "This method missed its check: for six elements, differences between mean shifts were 0.32 V off, where 0.25 was allowed and predicting no change gives 0.44. That supports a large change's direction, and not its size. The other quantities are unchecked. Measured with Al alone, in other stacks: +40 mV for each 10¹⁴/cm² (Suarez-Segovia et al., IEEE Electron Device Letters), and +0.12 V for 0.56 nm of its oxide (Zheng et al., IEEE Transactions on Electron Devices, 2022). No measured shift was compared for W.", "limits": "There is no silicon channel, gate metal or fixed charge, and the layer was put at the interface by hand. The potentials have no explicit long-range electrostatics. PET-MAD's energies favour large dipoles more than r²SCAN's do, so it probably exaggerates differences between layers. The slab's free faces can set its gap. The melt's height is fixed by an assumed volume for each oxide, which the added thickness mostly repeats.", "note": "This is one small glass. Its step scatters from glass to glass by 0.6 to 1.2 V, depending on the layer, so only the mean of many is a prediction. A state's shares are as the DFT code divides it among the atoms, and another division would give other shares.", "zero_of_the_shifts": "The blank only adds HfO₂ to HfO₂, which should shift nothing, yet its vacuum step lies 0.26 ± 0.05 V from that of the stack with no layer, for an unknown cause. So the zero of these shifts is unsure by about that much, and those from the blank were mostly more negative than the measured ones.", "threshold_shift_of_all_cells_V": {"mean": 0.065, "standard_error": 0.077, "cells": 125, "mean_from_the_stack_with_no_layer": 0.329}, "r2SCAN": {"vacuum_step_hafnia_less_silica_eV": -1.514, "slab_gap_eV": 3.378, "highest_filled_state_shares": {"Si": 0.0, "O": 0.93, "Hf": 0.05, "W": 0.0, "Al": 0.02}, "lowest_empty_state_shares": {"Si": 0.01, "O": 0.37, "Hf": 0.05, "W": 0.55, "Al": 0.02}, "threshold_shift_V": 0.119, "largest_force_left_eV_per_angstrom": 0.054, "dopants": {"Al": {"effective_coordination_number": 3.91, "oxygen_bond_angstrom": 1.775, "share_of_its_oxygens_on_Si": 0.36, "share_of_its_oxygens_on_Hf": 0.55}, "W": {"effective_coordination_number": 4.81, "oxygen_bond_angstrom": 1.852, "share_of_its_oxygens_on_Si": 0.27, "share_of_its_oxygens_on_Hf": 0.36}}, "Si_O_Si_bridges": 42, "oxygens_on_one_Si": 12, "O_O_bonds": 0}, "structure_from_the_learned_potentials": {"cell_angstrom": [10.5, 10.5, 29.0], "elements": "Si O O Si O O O O O O O O O O Si O O O O Si O Si O Si O O O Si O O Si O Si Si O O O O O Si O O Si Si Si Si Si O O O O O O Si Si O O O Si Si Si Si O O O O O O Si Si O O O O Hf O O Hf Hf O O Hf O O O O O Hf Hf O O Hf Hf O O Hf O O O O O Hf O O O Hf Hf Hf O O Hf O O O Hf O O O O O O O O Hf O Hf Hf Hf Hf O O O O O O O O Hf Hf Hf Hf O O O O O O O W Al O O O O O O O O O Al O W Al Al Al O Al", "tags": "10011111001101001000000010101101100110010001010000011001001111001111100122122122222111111222112121112121222112121222112211221121211122121222111111111111111111111111111", "positions_angstrom": [[6.104, 5.878, 9.756], [6.033, 1.217, 6.363], [3.886, 8.082, 8.679], [4.649, 5.188, 12.195], [0.288, 2.446, 11.574], [9.044, 5.984, 13.139], [9.689, 0.819, 9.997], [7.279, 5.146, 10.608], [4.447, 2.524, 8.089], [1.002, 2.716, 5.326], [4.295, 3.606, 11.886], [8.251, 2.47, 11.832], [8.086, 0.843, 8.049], [1.396, 7.768, 9.748], [3.244, 1.565, 8.619], [6.092, 9.52, 7.895], [0.742, 5.196, 14.843], [9.304, 9.105, 8.098], [6.905, 5.936, 6.092], [1.547, 9.244, 5.93], [5.449, 5.414, 8.342], [9.769, 4.477, 8.559], [0.288, 3.91, 7.458], [2.596, 6.413, 6.053], [5.543, 9.366, 13.094], [10.462, 9.365, 5.651], [7.903, 9.558, 10.214], [6.982, 0.121, 7.065], [1.029, 6.727, 11.981], [4.806, 5.945, 10.751], [2.14, 1.703, 5.941], [9.204, 4.916, 16.472], [2.424, 7.324, 12.745], [4.805, 9.402, 8.866], [7.857, 9.764, 5.997], [9.162, 3.287, 9.451], [0.784, 9.98, 20.062], [8.753, 5.523, 7.868], [1.642, 5.239, 5.455], [3.52, 2.204, 11.673], [5.622, 3.816, 6.19], [9.032, 7.354, 6.034], [8.516, 5.862, 6.304], [8.515, 2.173, 13.437], [4.952, 2.414, 6.539], [7.858, 7.968, 10.458], [9.152, 8.893, 6.462], [4.192, 6.049, 6.033], [2.104, 0.169, 5.389], [2.278, 7.878, 5.348], [9.487, 4.816, 5.444], [2.939, 2.043, 10.141], [9.384, 7.449, 10.51], [5.515, 5.344, 6.706], [2.284, 7.912, 8.43], [5.119, 9.444, 10.451], [2.138, 6.531, 7.608], [2.01, 1.713, 7.577], [8.807, 10.325, 9.102], [0.336, 6.765, 10.451], [10.086, 4.072, 15.405], [9.442, 2.286, 10.691], [3.814, 0.082, 8.457], [1.738, 9.137, 7.533], [0.159, 5.368, 9.667], [9.627, 0.975, 13.374], [6.813, 7.327, 9.403], [4.213, 0.771, 11.993], [4.5, 9.672, 11.939], [0.465, 4.179, 5.868], [3.65, 2.209, 5.591], [3.236, 8.605, 12.18], [7.246, 10.059, 23.608], [1.999, 3.048, 23.625], [9.835, 6.501, 17.531], [1.999, 10.052, 23.613], [4.442, 6.545, 23.674], [7.333, 1.382, 19.429], [5.871, 3.048, 22.133], [9.686, 3.052, 23.671], [7.246, 3.055, 23.601], [0.626, 10.053, 22.141], [9.688, 6.555, 23.665], [9.862, 7.465, 15.519], [8.22, 1.57, 17.409], [3.476, 4.533, 18.272], [0.606, 1.081, 17.953], [1.994, 1.541, 16.393], [4.76, 6.438, 18.092], [1.998, 6.555, 23.623], [4.442, 3.042, 23.669], [0.628, 3.054, 22.15], [1.962, 4.973, 19.546], [6.049, 4.875, 18.006], [10.011, 4.802, 21.856], [1.87, 8.33, 19.482], [2.035, 8.3, 21.661], [0.881, 8.038, 17.652], [3.268, 9.893, 19.375], [1.35, 0.49, 14.617], [7.283, 8.302, 21.656], [2.409, 4.872, 16.264], [10.009, 8.304, 21.85], [3.27, 6.821, 19.375], [2.038, 4.805, 21.668], [8.541, 8.303, 23.238], [3.29, 1.295, 23.246], [7.333, 8.264, 19.396], [6.16, 6.598, 19.984], [7.284, 4.81, 21.652], [1.861, 1.162, 19.549], [4.442, 10.045, 23.672], [8.647, 6.276, 19.167], [9.688, 10.053, 23.664], [8.538, 1.303, 23.235], [7.282, 1.303, 21.65], [5.583, 8.385, 18.165], [2.494, 10.036, 16.583], [10.01, 1.306, 21.851], [4.755, 1.296, 21.85], [3.694, 6.338, 16.393], [0.621, 3.005, 16.039], [4.76, 4.799, 21.858], [3.29, 8.295, 23.247], [5.62, 0.994, 18.264], [1.052, 9.028, 15.795], [8.538, 4.802, 23.238], [7.38, 4.707, 19.548], [5.872, 10.048, 22.139], [6.159, 9.922, 20.082], [5.878, 3.032, 19.887], [0.791, 6.596, 20.036], [2.034, 1.307, 21.662], [4.758, 8.296, 21.856], [1.533, 7.719, 14.119], [7.248, 6.554, 23.617], [5.901, 2.695, 16.34], [0.629, 6.553, 22.146], [5.877, 6.549, 22.144], [3.294, 4.796, 23.252], [4.869, 2.958, 17.893], [1.049, 5.278, 17.734], [3.108, 1.823, 18.163], [1.175, 10.247, 11.871], [7.261, 7.535, 11.93], [6.013, 5.306, 13.039], [8.53, 10.139, 19.102], [7.053, 10.15, 16.102], [8.101, 8.767, 15.703], [9.487, 0.397, 17.753], [8.258, 7.978, 17.463], [9.243, 3.427, 14.197], [9.782, 9.934, 16.283], [7.322, 1.666, 14.321], [6.834, 7.65, 15.031], [3.394, 6.021, 12.929], [1.231, 3.101, 19.989], [3.257, 3.121, 16.011], [8.483, 9.136, 13.936], [7.068, 1.487, 16.035], [8.431, 3.055, 19.607], [0.896, 1.094, 12.854], [10.423, 6.588, 13.978], [4.916, 9.959, 18.785], [7.561, 5.688, 12.289], [2.382, 2.246, 12.847], [6.918, 8.432, 13.383]]}, "structure_after_r2SCAN": {"cell_angstrom": [10.5, 10.5, 29.0], "elements": "Si O O Si O O O O O O O O O O Si O O O O Si O Si O Si O O O Si O O Si O Si Si O O O O O Si O O Si Si Si Si Si O O O O O O Si Si O O O Si Si Si Si O O O O O O Si Si O O O O Hf O O Hf Hf O O Hf O O O O O Hf Hf O O Hf Hf O O Hf O O O O O Hf O O O Hf Hf Hf O O Hf O O O Hf O O O O O O O O Hf O Hf Hf Hf Hf O O O O O O O O Hf Hf Hf Hf O O O O O O O W Al O O O O O O O O O Al O W Al Al Al O Al", "tags": "10011111001101001000000010101101100110010001010000011001001111001111100122122122222111111222112121112121222112121222112211221121211122121222111111111111111111111111111", "positions_angstrom": [[6.112, 5.87, 9.729], [6.033, 1.217, 6.363], [3.886, 8.082, 8.679], [4.656, 5.118, 12.137], [0.232, 2.47, 11.52], [9.057, 5.823, 12.953], [9.738, 0.796, 9.932], [7.266, 5.078, 10.534], [4.447, 2.524, 8.089], [1.002, 2.716, 5.326], [4.303, 3.542, 11.841], [8.163, 2.318, 11.675], [8.086, 0.843, 8.049], [1.401, 7.748, 9.75], [3.244, 1.565, 8.619], [6.092, 9.52, 7.895], [0.673, 4.989, 14.593], [9.304, 9.105, 8.098], [6.905, 5.936, 6.092], [1.547, 9.244, 5.93], [5.449, 5.414, 8.342], [9.769, 4.477, 8.559], [0.288, 3.91, 7.458], [2.596, 6.413, 6.053], [5.449, 9.256, 13.082], [10.462, 9.365, 5.651], [7.907, 9.55, 10.21], [6.982, 0.121, 7.065], [1.002, 6.652, 11.943], [4.814, 5.932, 10.729], [2.14, 1.703, 5.941], [9.162, 4.733, 16.28], [2.432, 7.231, 12.669], [4.805, 9.402, 8.866], [7.857, 9.764, 5.997], [9.134, 3.27, 9.396], [0.69, 9.748, 19.749], [8.753, 5.523, 7.868], [1.642, 5.239, 5.455], [3.499, 2.155, 11.663], [5.622, 3.816, 6.19], [9.032, 7.354, 6.034], [8.516, 5.862, 6.304], [8.42, 1.96, 13.26], [4.952, 2.414, 6.539], [7.864, 7.95, 10.404], [9.152, 8.893, 6.462], [4.192, 6.049, 6.033], [2.104, 0.169, 5.389], [2.278, 7.878, 5.348], [9.487, 4.816, 5.444], [2.919, 2.014, 10.139], [9.392, 7.448, 10.456], [5.515, 5.344, 6.706], [2.284, 7.912, 8.43], [5.134, 9.432, 10.446], [2.138, 6.531, 7.608], [2.01, 1.713, 7.577], [8.806, 10.315, 9.089], [0.326, 6.742, 10.41], [10.003, 3.891, 15.183], [9.415, 2.251, 10.608], [3.814, 0.082, 8.457], [1.738, 9.137, 7.533], [0.166, 5.335, 9.66], [9.597, 0.823, 13.162], [6.829, 7.307, 9.346], [4.164, 0.713, 12.004], [4.449, 9.617, 11.907], [0.465, 4.179, 5.868], [3.65, 2.209, 5.591], [3.189, 8.527, 12.08], [7.117, 9.814, 23.293], [1.87, 2.803, 23.31], [9.801, 6.292, 17.358], [1.87, 9.808, 23.298], [4.313, 6.3, 23.359], [7.227, 1.152, 19.137], [5.742, 2.803, 21.819], [9.557, 2.807, 23.356], [7.117, 2.811, 23.286], [0.497, 9.809, 21.826], [9.559, 6.31, 23.35], [9.83, 7.275, 15.308], [8.142, 1.37, 17.137], [3.408, 4.317, 17.991], [0.527, 0.903, 17.661], [1.944, 1.36, 16.137], [4.67, 6.188, 17.832], [1.869, 6.31, 23.309], [4.313, 2.798, 23.354], [0.499, 2.81, 21.835], [1.874, 4.737, 19.237], [5.959, 4.628, 17.694], [9.882, 4.558, 21.541], [1.817, 8.109, 19.215], [1.906, 8.056, 21.347], [0.84, 7.834, 17.413], [3.196, 9.657, 19.09], [1.298, 0.296, 14.408], [7.154, 8.058, 21.342], [2.357, 4.671, 15.962], [9.88, 8.059, 21.535], [3.174, 6.569, 19.119], [1.909, 4.561, 21.354], [8.412, 8.058, 22.924], [3.161, 1.051, 22.932], [7.215, 8.028, 19.113], [6.036, 6.354, 19.672], [7.155, 4.566, 21.338], [1.774, 0.935, 19.254], [4.312, 9.801, 23.357], [8.537, 6.035, 18.933], [9.558, 9.808, 23.35], [8.408, 1.058, 22.921], [7.152, 1.059, 21.335], [5.482, 8.142, 17.866], [2.482, 9.859, 16.372], [9.881, 1.062, 21.537], [4.626, 1.052, 21.535], [3.609, 6.147, 16.126], [0.564, 2.804, 15.739], [4.631, 4.554, 21.544], [3.161, 8.05, 22.932], [5.541, 0.765, 17.931], [1.024, 8.86, 15.618], [8.409, 4.558, 22.924], [7.281, 4.463, 19.242], [5.743, 9.804, 21.824], [6.04, 9.693, 19.765], [5.773, 2.794, 19.586], [0.664, 6.351, 19.699], [1.905, 1.063, 21.347], [4.629, 8.052, 21.541], [1.564, 7.568, 14.045], [7.119, 6.31, 23.303], [5.816, 2.46, 16.003], [0.5, 6.309, 21.832], [5.748, 6.304, 21.829], [3.164, 4.552, 22.937], [4.787, 2.74, 17.552], [1.008, 5.066, 17.426], [3.041, 1.618, 17.914], [1.22, 10.277, 11.637], [7.234, 7.446, 11.835], [6.01, 5.223, 12.983], [8.446, 9.948, 18.842], [6.994, 9.887, 15.93], [8.1, 8.547, 15.504], [9.408, 0.215, 17.505], [8.234, 7.768, 17.269], [9.07, 3.238, 14.047], [9.72, 9.73, 16.067], [7.248, 1.334, 14.085], [6.842, 7.418, 14.825], [3.38, 5.921, 12.861], [1.125, 2.867, 19.685], [3.223, 2.919, 15.768], [8.422, 9.017, 13.755], [6.968, 1.216, 15.799], [8.332, 2.821, 19.324], [0.868, 1.046, 12.698], [10.429, 6.422, 13.773], [4.821, 9.732, 18.439], [7.539, 5.592, 12.207], [2.332, 2.23, 12.807], [6.836, 8.328, 13.264]]}, "run_times": ["melt and quench of 2 cells with the learned potential PET-MAD, 64 runs (167 atoms): 2,477 to 5,431 s each on 4 vCPUs (AMD EPYC, Intel Xeon).", "r²SCAN relaxation, 128 runs (167 atoms): 90 to 1,024 s each on 16 vCPUs (AMD EPYC, Intel Xeon).", "HSE06 single point, 4 runs (167 atoms): 403 to 511 s each on 16 vCPUs (AMD EPYC)."]}